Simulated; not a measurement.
{"material": "amorphous Ti₄₃La₃₁Ta₂₁Nb₅ oxide", "family": "optical oxide films and glasses", "design": {"base": "Ti", "second": "Nb", "second_percent": 5, "third": "Ta", "third_percent": 21, "fourth": "La", "fourth_percent": 31}, "nominal_atomic_percent": {"La": 10.42, "Nb": 1.68, "O": 66.39, "Ta": 7.06, "Ti": 14.45}, "method": "One cell of this glass, which learned potentials quenched from the melt and DFT then relaxed. One cell's values scatter about the glass's. Springs kept the hot anions from pairing. So fast a quench leaves more disorder than a real glass has, and the composition may really crystallise or unmix. VASP then calculated the cells in r²SCAN+rVV10 at one k-point, without spin. A cell counts as relaxed if no force is over 0.15 eV/Å. A learned potential proposes how the ions follow a strain or a field, and directions in which it slides are pinned. That can leave one cell's modulus a fifth too high. The moduli are Voigt's averages, an upper bound. Neighbours are counted within 1.32 times the cation's usual distance to its three nearest anions, and their means are over the cations. The mean bond length averages each kind of bond's median. The formation energy is from the elements' crystals and molecules, whose runs had their own cutoff and k-meshes, with no correction. The electrons' responses are plain r²SCAN's. The spectrum is of independent electrons on a finer mesh, with the empty bands raised by HSE06's shift. Tauc's line is fitted where α is 30,000 to 200,000 per cm, and no gap is given where it ends well below the cells' lowest transitions. The index is at 633 nm, from ε∞ in a finite field, with that spectrum's dispersion.", "check_against_measurements": {"summary": "Against measurements on dense films and bulk glasses of oxides and oxynitrides, this method's mean error, and its root-mean-square error in a change, were: density 1% low and 5% (45 cases); Young's modulus 18% low and 21% (29 cases); index 1% high and 3% (34 cases); dielectric constant κ 3% low and 37% (76 cases); Tauc gap 13% low and 23% (31 cases, and 1 with no value). Over amorphous materials of all sorts, they were 1% high and 2% for 50 bond lengths, and 1% high and 13% for 53 coordination numbers. No formation energy or thermal conductivity was compared.", "properties": {"density": {"bar": "met", "least_change_taken_as_resolved": "12%"}, "Young's modulus": {"bar": "missed, with an error in a change of 21% (23% among films), against a bar of 11% and 64% for predicting no change", "least_change_taken_as_resolved": "26%"}, "refractive index": {"bar": "missed, with an error in a change of 4.1% among films, against a bar of 3.5% and 19% for predicting no change", "least_change_taken_as_resolved": "7%"}, "dielectric constant κ": {"bar": "missed, with an error in a change of 37% (45% among films), against a bar of 15% and 90% for predicting no change", "least_change_taken_as_resolved": "57%"}, "Tauc gap": {"bar": "missed, with an error in a change of 23%, against a bar of 9% and 39% for predicting no change", "least_change_taken_as_resolved": "26%"}, "mean bond length": {"bar": "missed, with an error in a change of 2.7% among films, against a bar of 2% and 22% for predicting no change", "least_change_taken_as_resolved": "4%"}, "mean coordination number": {"bar": "missed, with an error in a change of 13% (15% among films), against a bar of 10% and 69% for predicting no change", "least_change_taken_as_resolved": "17%"}}}, "known_limit": "In the comparison with measurements, five of nine films with much La or Zr had a calculated κ of 1.6 to 1.8 times the measured one, though two of LaLuO₃ had a third too little. So a rise in κ that comes from adding either may not be real.", "atoms_in_the_cell": {"La": 11, "Nb": 2, "O": 69, "Ta": 7, "Ti": 15}, "density_g_per_cm3": 5.952, "youngs_modulus_gpa": 109.493, "mean_coordination": 6.6, "mean_bond_length_angstrom": 2.194, "formation_energy_ev_per_atom": -3.437, "bulk_modulus_gpa": 99.543, "shear_modulus_gpa": 41.58, "failures": [], "structure_from_the_learned_potential": {"cubic_cell_side_angstrom": 11.08, "positions_angstrom": {"La": [[1.165, 10.315, 1.424], [3.655, 10.391, 8.528], [1.361, 10.061, 5.744], [5.271, 4.592, 0.689], [6.002, 4.657, 7.33], [8.709, 9.1, 4.091], [0.835, 4.913, 7.067], [5.005, 8.454, 2.8], [9.082, 1.838, 6.541], [6.873, 1.475, 9.754], [8.978, 2.857, 1.864]], "Nb": [[8.911, 10.072, 0.882], [0.366, 6.854, 3.65]], "O": [[0.238, 2.612, 2.62], [7.183, 9.936, 2.25], [3.265, 2.941, 0.155], [4.616, 10.95, 1.888], [4.468, 1.706, 4.818], [5.627, 1.808, 0.738], [3.299, 9.002, 6.563], [9.706, 5.7, 10.96], [7.167, 7.366, 2.907], [2.67, 1.286, 1.941], [7.313, 5.101, 5.145], [2.637, 0.772, 6.946], [10.347, 3.977, 8.667], [0.244, 8.714, 3.953], [0.321, 7.337, 7.111], [2.517, 10.197, 3.659], [0.506, 6.463, 1.891], [4.117, 3.1, 7.357], [7.855, 3.178, 8.313], [9.367, 8.259, 1.644], [1.974, 6.446, 4.549], [6.83, 1.48, 3.455], [9.59, 2.825, 10.689], [0.882, 1.53, 0.159], [7.832, 8.933, 10.739], [4.884, 4.328, 9.461], [4.358, 7.08, 4.652], [7.003, 6.262, 0.357], [10.571, 1.182, 8.686], [6.629, 3.845, 2.479], [7.752, 10.864, 5.542], [2.674, 5.902, 0.174], [4.942, 4.314, 4.774], [8.231, 10.714, 8.358], [0.95, 7.991, 10.841], [4.285, 5.914, 2.449], [2.763, 8.503, 1.689], [9.927, 10.688, 2.353], [8.723, 3.219, 4.341], [2.874, 10.69, 10.838], [4.357, 1.455, 9.512], [2.37, 3.92, 5.428], [4.516, 6.319, 7.226], [2.865, 8.117, 9.185], [7.932, 0.739, 0.738], [8.591, 8.355, 6.657], [6.712, 2.356, 5.93], [5.942, 8.624, 8.297], [1.997, 1.501, 4.502], [5.618, 10.448, 10.284], [10.208, 10.418, 10.649], [11.071, 4.876, 4.326], [7.356, 3.735, 10.791], [5.711, 11.034, 7.073], [0.827, 6.069, 9.246], [8.951, 5.127, 2.5], [9.631, 5.475, 6.465], [1.026, 9.839, 8.369], [4.904, 7.904, 0.154], [11.079, 2.739, 5.839], [10.04, 8.381, 8.906], [10.295, 10.654, 6.627], [9.553, 6.915, 4.228], [2.446, 4.006, 2.857], [5.099, 10.521, 4.24], [6.277, 8.623, 5.719], [1.762, 3.214, 8.801], [0.759, 4.069, 0.224], [8.21, 5.999, 8.575]], "Ta": [[2.975, 7.681, 0.021], [3.528, 5.354, 4.017], [10.156, 10.326, 8.508], [8.7, 4.455, 9.654], [6.676, 3.482, 4.288], [8.279, 6.646, 1.602], [0.206, 2.537, 9.821]], "Ti": [[0.495, 5.93, 11.065], [3.545, 0.508, 3.517], [1.739, 2.992, 1.436], [6.173, 8.777, 10.161], [6.404, 0.521, 1.97], [0.931, 3.083, 4.318], [3.606, 3.099, 9.197], [6.054, 0.557, 5.343], [3.883, 1.007, 0.39], [0.987, 7.958, 8.85], [3.171, 2.209, 6.012], [4.646, 7.818, 6.317], [9.452, 7.114, 7.541], [7.031, 9.596, 7.071], [9.183, 5.13, 4.702]]}}, "structure_relaxed_by_dft": {"cubic_cell_side_angstrom": 11.024, "positions_angstrom": {"La": [[1.152, 10.2, 1.36], [3.646, 10.35, 8.495], [1.355, 10.021, 5.752], [5.287, 4.845, 0.678], [5.945, 4.622, 7.295], [8.877, 9.226, 4.169], [0.824, 4.929, 7.031], [4.962, 8.363, 2.9], [9.083, 2.004, 6.623], [6.801, 1.417, 9.79], [8.8, 2.761, 1.904]], "Nb": [[8.829, 9.969, 0.935], [0.342, 6.858, 3.597]], "O": [[0.172, 2.581, 2.592], [7.217, 9.776, 2.373], [3.261, 2.908, 0.201], [4.505, 10.737, 1.843], [4.391, 1.651, 4.884], [5.571, 1.631, 0.884], [3.317, 8.968, 6.527], [9.773, 5.81, 10.833], [6.774, 6.992, 2.198], [2.613, 1.211, 1.949], [7.243, 5.195, 5.09], [2.527, 0.782, 6.975], [10.216, 4.012, 8.627], [0.282, 8.747, 3.921], [0.363, 7.358, 7.021], [2.7, 10.042, 3.783], [0.618, 6.462, 1.858], [4.08, 3.043, 7.367], [7.725, 3.248, 8.39], [9.38, 8.196, 1.792], [1.915, 6.461, 4.56], [6.882, 1.589, 3.462], [9.571, 3.042, 10.752], [0.838, 1.542, 0.131], [7.835, 8.546, 10.89], [4.888, 4.285, 9.451], [4.353, 6.963, 4.728], [7.299, 5.864, 10.806], [10.377, 1.225, 8.718], [6.498, 3.912, 2.461], [7.749, 10.892, 5.576], [2.742, 5.899, 0.09], [4.878, 4.263, 4.803], [8.135, 10.542, 8.385], [1.003, 7.988, 10.772], [4.095, 5.892, 2.463], [2.847, 8.462, 1.66], [9.902, 10.654, 2.339], [8.661, 3.301, 4.322], [2.882, 10.556, 10.773], [4.367, 1.421, 9.535], [2.337, 3.931, 5.419], [4.446, 6.28, 7.291], [2.875, 8.099, 9.076], [7.844, 0.631, 0.816], [8.499, 8.323, 6.596], [6.686, 2.44, 5.955], [5.906, 8.532, 8.147], [1.943, 1.475, 4.478], [5.684, 10.221, 10.232], [10.101, 10.303, 10.607], [10.979, 4.891, 4.207], [7.262, 3.452, 10.902], [5.661, 11.016, 7.029], [0.9, 6.066, 9.151], [8.894, 5.202, 2.338], [9.603, 5.456, 6.379], [1.008, 9.838, 8.348], [4.991, 7.63, 0.004], [0.006, 2.78, 5.819], [9.994, 8.324, 8.833], [10.211, 10.652, 6.594], [9.473, 6.974, 4.201], [2.359, 3.922, 2.889], [5.344, 10.689, 3.976], [6.185, 8.665, 5.563], [1.751, 3.221, 8.764], [0.835, 4.091, 0.203], [8.155, 5.998, 8.42]], "Ta": [[3.03, 7.685, 10.984], [3.437, 5.313, 4.066], [10.088, 10.292, 8.488], [8.489, 4.483, 9.772], [6.626, 3.556, 4.251], [8.319, 6.634, 1.266], [0.164, 2.643, 9.76]], "Ti": [[0.592, 5.949, 10.987], [3.538, 0.492, 3.507], [1.691, 2.935, 1.414], [6.236, 8.586, 10.029], [6.274, 0.374, 2.192], [0.903, 3.082, 4.238], [3.597, 3.082, 9.223], [6.088, 0.703, 5.381], [3.86, 0.97, 0.44], [0.991, 7.931, 8.73], [3.079, 2.198, 6.035], [4.654, 7.774, 6.374], [9.351, 7.06, 7.5], [6.996, 9.563, 6.964], [9.112, 5.192, 4.637]]}}, "run_times": ["melt and quench on the learned potential PET-MAD-S 1.6 (with VASP's single points, to correct its pressure), 6 runs (98 to 104 atoms): 4,881 to 13,290 s each on 4 vCPUs (Intel Xeon).", "r²SCAN+rVV10 relaxation in VASP, 6 runs (98 to 104 atoms): 1,000 to 2,922 s each on 16 vCPUs (AMD EPYC, Intel Xeon).", "r²SCAN response to a field in VASP, 4 runs (98 to 104 atoms): 3,378 to 5,122 s each on 16 vCPUs (AMD EPYC).", "r²SCAN+rVV10 force constants in VASP, 4 runs (98 to 104 atoms): 697 to 1,717 s each on 16 vCPUs (AMD EPYC, Intel Xeon).", "r²SCAN+rVV10 elastic constants in VASP, with no result: 1,606 s on 16 vCPUs (Intel Xeon).", "HSE06 levels in VASP, 4 runs (98 to 104 atoms): 271 to 594 s each on 16 vCPUs (AMD EPYC, Intel Xeon).", "r²SCAN optical spectrum in VASP, 4 runs (98 to 104 atoms): 1,117 to 1,932 s each on 16 vCPUs (AMD EPYC).", "r²SCAN response to a field in VASP (again, by damped steps, as the Born charges had missed their sum rule) (98 atoms): 1,943 s on 16 vCPUs (Intel Xeon).", "r²SCAN+rVV10 elastic constants in VASP, 5 runs (98 to 104 atoms): 1,268 to 4,589 s each on 16 vCPUs (AMD EPYC, Intel Xeon)."]}